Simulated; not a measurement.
{"material": "amorphous SiO₂/largely crystalline HfO₂ with an oxide layer of 75% Ti and 25% Tc", "family": "dipole layers between amorphous silica and largely crystalline hafnia", "design": {"dopant": "Tc", "codopant": "Ti", "share": 75}, "added_cations_1e14_per_cm2": {"Tc": 1.81, "Ti": 5.44}, "method": "Learned potentials made this structure. NEP89 quenched the two films, and PET-MAD relaxed them, and then, with every mass set to 25 u, melted the middle of the stack at 5000 K, held it at 3200 K for 4.5 ps, cooled it to 1400 K in 9 ps and then to 100 K, and relaxed it. r²SCAN at 500 eV (PAW, Γ point, dipole correction) then relaxed it for up to 12 steps, towards 0.12 eV/Å. Atoms tagged 0 stayed where the potentials put them, and those tagged 2 moved as one body. The undoped stacks' and crystalline oxides' values were calculated beforehand in the DFT code, with the same PAW files. A threshold shift is the vacuum step of a blank, which is the same stack with a layer of HfO₂, less this stack's. In trials with Tc alone, no chain of bonds joined the silica to the hafnia in 8 of 11 cells. The shift of such a cell is that of two separate faces with the oxide between them, and not of a bonded gate stack.", "check_against_measurements": "This method missed its check: for six elements, differences between mean shifts were 0.32 V off, where 0.25 was allowed and predicting no change gives 0.44. That supports a large change's direction, and not its size. The other quantities are unchecked. No measured shift was compared for Tc. Measured with Ti alone, in other stacks: about +0.25 V for 1 nm of its oxide (Maeng et al., Applied Physics Letters 96, 082905, 2010).", "limits": "There is no silicon channel, gate metal or fixed charge, and the layer was put at the interface by hand. The potentials have no explicit long-range electrostatics. PET-MAD's energies favour large dipoles more than r²SCAN's do, so it probably exaggerates differences between layers. The slab's free faces can set its gap. The melt's height is fixed by an assumed volume for each oxide, which the added thickness mostly repeats.", "note": "This is one small glass. Its step scatters from glass to glass by 0.6 to 1.2 V, depending on the layer, so only the mean of many is a prediction. A state's shares are as the DFT code divides it among the atoms, and another division would give other shares.", "zero_of_the_shifts": "The blank only adds HfO₂ to HfO₂, which should shift nothing, yet its vacuum step lies 0.26 ± 0.05 V from that of the stack with no layer, for an unknown cause. So the zero of these shifts is unsure by about that much, and those from the blank were mostly more negative than the measured ones.", "threshold_shift_of_all_cells_V": {"mean": -0.349, "standard_error": 0.079, "cells": 114, "mean_from_the_stack_with_no_layer": -0.101}, "r2SCAN": {"vacuum_step_hafnia_less_silica_eV": -1.038, "slab_gap_eV": 1.587, "highest_filled_state_shares": {"Si": 0.0, "O": 0.96, "Hf": 0.04, "Ti": 0.0, "Tc": 0.0}, "lowest_empty_state_shares": {"Si": 0.0, "O": 0.5, "Hf": 0.03, "Ti": 0.0, "Tc": 0.47}, "threshold_shift_V": 0.187, "largest_force_left_eV_per_angstrom": 0.109, "dopants": {"Tc": {"effective_coordination_number": 3.88, "oxygen_bond_angstrom": 1.713, "share_of_its_oxygens_on_Si": 0.12, "share_of_its_oxygens_on_Hf": 0.38}, "Ti": {"effective_coordination_number": 4.32, "oxygen_bond_angstrom": 1.858, "share_of_its_oxygens_on_Si": 0.42, "share_of_its_oxygens_on_Hf": 0.54}}, "Si_O_Si_bridges": 42, "oxygens_on_one_Si": 12, "O_O_bonds": 0}, "structure_from_the_learned_potentials": {"cell_angstrom": [10.5, 10.5, 30.0], "elements": "Si O Si O O O O O O Si O O O O Si Si O Si O Si O O O O Si O Si Si O O Si O O Si Si Si O O O Si O Si O O O Si Si Si Si O O O O O O O O O O O Si Si O O Si O O Si O O O O O O O Hf Hf O O Hf O O O Hf O O Hf O Hf O O Hf O Hf O O Hf Hf O O Hf O O Hf O O O O Hf Hf Hf O O O O O Hf O Hf O O O O O O O O Hf Hf O O O Hf Hf Hf O O O O O O Hf Hf O O Ti O O O O Ti O Ti O O O O O Tc Ti O O O Ti O Ti Tc O O O O", "tags": "000101000011010100011110011110011111011001010010000110010001110111100011112121111121212121212111112212112121222211122122222112111221221212221222111111111111111111111111111", "positions_angstrom": [[9.522, 5.212, 6.561], [1.116, 10.161, 7.772], [8.882, 2.516, 6.554], [7.297, 3.328, 14.527], [2.77, 6.05, 5.729], [4.585, 4.499, 13.184], [8.828, 3.955, 5.777], [6.67, 3.954, 9.127], [2.35, 8.626, 5.846], [1.227, 9.735, 6.182], [2.486, 6.64, 12.259], [6.485, 0.306, 13.161], [7.623, 1.512, 6.287], [4.258, 8.395, 10.099], [9.323, 7.994, 6.501], [3.482, 4.461, 9.295], [2.025, 3.406, 5.466], [4.542, 7.228, 9.012], [2.175, 1.933, 7.517], [0.07, 0.698, 14.973], [8.807, 1.392, 10.534], [0.605, 1.806, 9.492], [0.215, 2.708, 11.843], [5.944, 7.46, 8.193], [6.15, 8.318, 6.813], [7.14, 8.765, 15.855], [9.081, 7.333, 12.271], [10.001, 7.946, 9.622], [2.808, 0.237, 9.598], [8.635, 5.38, 7.929], [1.447, 2.0, 6.06], [7.038, 10.073, 10.672], [6.148, 2.047, 11.046], [8.017, 2.09, 15.388], [0.581, 3.042, 13.356], [9.985, 2.5, 10.451], [1.71, 0.561, 5.339], [4.278, 3.088, 9.522], [2.289, 9.183, 11.675], [3.375, 7.465, 6.297], [9.518, 6.581, 5.718], [6.074, 0.512, 11.612], [7.717, 8.217, 6.393], [4.458, 5.745, 9.606], [3.365, 7.484, 7.922], [2.111, 4.739, 6.442], [1.49, 7.775, 11.671], [8.258, 4.146, 8.904], [6.875, 0.624, 7.453], [3.033, 4.495, 7.738], [9.944, 7.774, 8.007], [0.293, 8.828, 20.11], [1.875, 4.02, 13.365], [5.924, 9.937, 6.906], [8.842, 2.826, 8.152], [9.683, 9.491, 10.038], [4.935, 7.755, 5.842], [0.576, 4.932, 6.941], [10.242, 9.147, 5.812], [1.0, 7.538, 10.117], [8.41, 10.469, 9.896], [5.803, 2.644, 9.58], [5.98, 1.523, 8.446], [8.965, 7.145, 10.628], [3.458, 9.702, 10.672], [9.241, 3.964, 10.2], [8.089, 8.447, 12.932], [1.67, 0.915, 8.669], [10.326, 1.927, 6.182], [8.086, 10.448, 8.298], [2.48, 4.463, 10.571], [8.889, 5.54, 16.11], [4.32, 8.462, 17.326], [8.437, 0.658, 20.928], [1.429, 4.689, 24.657], [5.58, 7.178, 15.919], [8.434, 6.134, 23.126], [6.856, 1.227, 16.06], [0.368, 9.596, 14.759], [3.341, 4.029, 17.088], [8.384, 6.536, 21.11], [1.42, 1.246, 21.039], [6.677, 2.299, 22.651], [10.486, 2.836, 20.55], [1.423, 2.246, 24.594], [3.446, 5.358, 18.504], [3.178, 3.542, 24.233], [6.7, 3.856, 17.348], [6.679, 3.548, 24.237], [2.855, 8.136, 15.015], [4.932, 9.94, 24.653], [3.233, 2.029, 20.402], [10.176, 7.541, 22.636], [8.438, 4.912, 17.945], [2.778, 7.712, 19.578], [3.133, 10.474, 19.145], [10.226, 7.001, 20.41], [6.547, 0.182, 20.265], [6.682, 10.268, 22.84], [8.435, 9.946, 24.651], [6.701, 3.652, 20.812], [3.182, 5.012, 22.841], [3.91, 2.476, 18.36], [6.695, 7.056, 20.119], [10.179, 10.268, 22.83], [6.948, 5.152, 19.499], [3.177, 2.291, 22.645], [1.481, 3.563, 16.806], [4.932, 0.883, 23.131], [10.182, 8.795, 24.219], [1.43, 0.88, 23.118], [10.171, 2.295, 22.639], [5.192, 8.809, 20.01], [9.899, 3.762, 14.157], [8.635, 3.542, 20.981], [8.43, 2.253, 24.603], [4.932, 6.131, 23.13], [8.962, 2.822, 16.543], [3.184, 8.794, 24.223], [6.692, 7.547, 22.644], [3.186, 7.54, 22.641], [3.184, 10.264, 22.833], [4.926, 4.692, 24.661], [0.986, 1.607, 14.012], [1.385, 6.04, 20.992], [1.432, 7.498, 24.589], [4.846, 0.866, 21.045], [3.242, 5.272, 20.412], [9.625, 10.203, 19.538], [8.442, 7.503, 24.602], [6.681, 5.019, 22.848], [6.611, 7.335, 17.925], [8.43, 0.887, 23.125], [1.431, 6.126, 23.122], [5.843, 2.144, 17.537], [4.925, 2.249, 24.607], [6.631, 2.122, 19.51], [4.937, 7.499, 24.6], [8.431, 4.697, 24.658], [10.181, 5.013, 22.837], [5.0, 6.254, 20.979], [6.687, 8.796, 24.229], [10.178, 3.543, 24.229], [1.433, 9.94, 24.644], [9.983, 3.881, 18.729], [7.366, 9.127, 17.679], [0.46, 1.008, 16.489], [6.202, 0.002, 18.247], [5.435, 8.182, 14.178], [4.524, 3.653, 20.766], [8.506, 4.936, 14.504], [9.356, 6.537, 18.717], [0.085, 2.572, 17.391], [6.628, 5.777, 14.904], [8.998, 1.008, 14.629], [9.022, 9.778, 17.694], [8.753, 5.953, 13.018], [4.539, 0.043, 11.498], [1.35, 8.38, 15.732], [5.43, 4.301, 14.775], [0.13, 7.799, 12.558], [4.328, 5.512, 15.868], [10.424, 1.481, 19.007], [6.87, 9.219, 14.022], [0.581, 6.9, 15.787], [2.981, 4.904, 12.297], [3.772, 8.899, 18.93], [1.898, 3.613, 20.267], [7.727, 8.96, 19.747], [1.625, 8.9, 17.324], [4.658, 2.966, 15.866]]}, "structure_after_r2SCAN": {"cell_angstrom": [10.5, 10.5, 30.0], "elements": "Si O Si O O O O O O Si O O O O Si Si O Si O Si O O O O Si O Si Si O O Si O O Si Si Si O O O Si O Si O O O Si Si Si Si O O O O O O O O O O O Si Si O O Si O O Si O O O O O O O Hf Hf O O Hf O O O Hf O O Hf O Hf O O Hf O Hf O O Hf Hf O O Hf O O Hf O O O O Hf Hf Hf O O O O O Hf O Hf O O O O O O O O Hf Hf O O O Hf Hf Hf O O O O O O Hf Hf O O Ti O O O O Ti O Ti O O O O O Tc Ti O O O Ti O Ti Tc O O O O", "tags": "000101000011010100011110011110011111011001010010000110010001110111100011112121111121212121212111112212112121222211122122222112111221221212221222111111111111111111111111111", "positions_angstrom": [[9.522, 5.212, 6.561], [1.116, 10.161, 7.772], [8.882, 2.516, 6.554], [7.207, 3.34, 14.409], [2.77, 6.05, 5.729], [4.578, 4.514, 13.076], [8.828, 3.955, 5.777], [6.67, 3.954, 9.127], [2.35, 8.626, 5.846], [1.227, 9.735, 6.182], [2.477, 6.642, 12.238], [6.462, 0.337, 13.137], [7.623, 1.512, 6.287], [4.254, 8.395, 10.097], [9.323, 7.994, 6.501], [3.472, 4.464, 9.292], [2.025, 3.406, 5.466], [4.542, 7.228, 9.012], [2.175, 1.933, 7.517], [-0.035, 0.719, 14.914], [8.811, 1.395, 10.536], [0.604, 1.807, 9.483], [0.233, 2.729, 11.822], [5.944, 7.46, 8.193], [6.15, 8.318, 6.813], [6.993, 8.808, 15.728], [9.066, 7.333, 12.228], [10.0, 7.952, 9.612], [2.809, 0.235, 9.59], [8.635, 5.38, 7.929], [1.447, 2.0, 6.06], [7.025, 10.09, 10.656], [6.144, 2.066, 11.036], [7.901, 2.105, 15.282], [0.566, 3.062, 13.342], [9.988, 2.505, 10.442], [1.71, 0.561, 5.339], [4.272, 3.095, 9.518], [2.277, 9.183, 11.664], [3.375, 7.465, 6.297], [9.518, 6.581, 5.718], [6.059, 0.532, 11.586], [7.717, 8.217, 6.393], [4.447, 5.746, 9.611], [3.365, 7.484, 7.922], [2.111, 4.739, 6.442], [1.484, 7.771, 11.643], [8.258, 4.146, 8.904], [6.875, 0.624, 7.453], [3.033, 4.495, 7.738], [9.944, 7.774, 8.007], [0.091, 8.911, 19.957], [1.868, 4.03, 13.382], [5.924, 9.937, 6.906], [8.842, 2.826, 8.152], [9.679, 9.49, 10.045], [4.935, 7.755, 5.842], [0.576, 4.932, 6.941], [10.242, 9.147, 5.812], [1.001, 7.536, 10.094], [8.41, 10.473, 9.896], [5.797, 2.653, 9.569], [5.98, 1.523, 8.446], [8.958, 7.136, 10.591], [3.45, 9.7, 10.666], [9.246, 3.967, 10.192], [8.096, 8.473, 12.856], [1.67, 0.915, 8.669], [10.326, 1.927, 6.182], [8.086, 10.448, 8.298], [2.441, 4.459, 10.545], [8.816, 5.596, 16.022], [4.115, 8.505, 17.197], [8.232, 0.746, 20.8], [1.226, 4.786, 24.511], [5.454, 7.201, 15.776], [8.231, 6.231, 22.981], [6.749, 1.256, 15.986], [0.226, 9.615, 14.634], [3.175, 4.08, 16.942], [8.178, 6.627, 20.97], [1.23, 1.332, 20.888], [6.474, 2.396, 22.505], [10.308, 2.936, 20.423], [1.22, 2.343, 24.449], [3.246, 5.407, 18.356], [2.975, 3.639, 24.088], [6.55, 3.91, 17.18], [6.476, 3.646, 24.092], [2.799, 8.286, 14.859], [4.729, 10.037, 24.508], [3.043, 2.128, 20.263], [9.973, 7.638, 22.49], [8.295, 4.97, 17.839], [2.578, 7.744, 19.404], [2.886, 10.501, 18.936], [10.026, 7.091, 20.279], [6.342, 0.289, 20.14], [6.479, 10.366, 22.695], [8.232, 10.043, 24.506], [6.503, 3.756, 20.684], [2.979, 5.11, 22.696], [3.732, 2.552, 18.228], [6.515, 7.128, 19.951], [9.976, 10.365, 22.684], [6.759, 5.227, 19.335], [2.974, 2.388, 22.5], [1.324, 3.595, 16.651], [4.729, 0.98, 22.986], [9.979, 8.892, 24.074], [1.227, 0.977, 22.973], [9.968, 2.392, 22.494], [4.962, 8.878, 19.887], [9.859, 3.781, 14.106], [8.441, 3.655, 20.819], [8.227, 2.35, 24.457], [4.729, 6.228, 22.984], [8.83, 2.865, 16.428], [2.98, 8.891, 24.078], [6.489, 7.644, 22.499], [2.983, 7.637, 22.495], [2.981, 10.362, 22.687], [4.723, 4.789, 24.516], [0.936, 1.618, 13.994], [1.177, 6.129, 20.844], [1.229, 7.595, 24.443], [4.626, 0.939, 20.893], [3.043, 5.375, 20.268], [9.415, 10.286, 19.414], [8.239, 7.6, 24.456], [6.478, 5.116, 22.702], [6.403, 7.432, 17.779], [8.227, 0.984, 22.979], [1.228, 6.223, 22.977], [5.675, 2.208, 17.408], [4.722, 2.346, 24.462], [6.44, 2.211, 19.389], [4.734, 7.596, 24.454], [8.228, 4.794, 24.513], [9.978, 5.11, 22.692], [4.82, 6.344, 20.817], [6.484, 8.893, 24.084], [9.974, 3.64, 24.084], [1.23, 10.037, 24.498], [9.859, 3.968, 18.596], [7.149, 9.243, 17.543], [0.317, 1.005, 16.442], [5.944, 0.073, 18.13], [5.376, 8.148, 13.987], [4.329, 3.754, 20.623], [8.449, 4.935, 14.441], [9.124, 6.628, 18.596], [-0.062, 2.616, 17.283], [6.545, 5.797, 14.865], [8.908, 1.049, 14.533], [8.797, 9.896, 17.573], [8.688, 5.963, 12.965], [4.529, 0.056, 11.478], [1.233, 8.335, 15.486], [5.361, 4.317, 14.703], [0.122, 7.775, 12.53], [4.205, 5.549, 15.733], [10.199, 1.567, 18.901], [6.802, 9.196, 13.903], [0.583, 6.8, 15.354], [2.951, 4.902, 12.265], [3.576, 8.946, 18.793], [1.715, 3.712, 20.147], [7.508, 9.064, 19.606], [1.367, 8.739, 17.123], [4.517, 2.997, 15.745]]}, "run_times": ["melt and quench of 2 cells with the learned potential PET-MAD, 64 runs (171 atoms): 2,274 to 5,690 s each on 4 vCPUs (AMD EPYC, Intel Xeon).", "r²SCAN relaxation, 128 runs (171 atoms): 137 to 883 s each on 16 vCPUs (AMD EPYC, Intel Xeon).", "HSE06 single point, 3 runs (171 atoms): 1,009 to 1,162 s each on 16 vCPUs (AMD EPYC)."]}